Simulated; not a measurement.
{"formula": "Mg5Pt4Au", "space_group": "P4/mmm", "property": "surface energy and work function", "of": {"face": "(0 0 1)", "termination": "half a plane of Au, with Mg at 1.90 Å beneath it as cut"}, "method": {"name": "r²SCAN on a slab", "program": "dft", "known_error": "In our r²SCAN tests, work functions were 0.2 eV too low on average and up to 0.7 (37 faces of 16 crystals), and five elements' mean surface energies within 21% of measurement; compounds' are untested."}, "notes": ["The surface stress is rough: in our test on one face of a metal, it went from 0.8 to 1.9 N/m with the mesh and the thickness.", "The cut leaves half of one plane on each side, and a face that ends in a whole plane can have very different values.", "The cut breaks 44.2 Mg–Au (2.85 Å) and 11.0 Au–Au (3.01 Å) bonds per nm², for the two new faces together.", "The slab is bare and stoichiometric. A learned potential (PET-OMat) chose its cut and starting positions, from which r²SCAN relaxed it. A reconstruction may have been missed, and no other thickness was tried.", "The values leave out spin–orbit coupling."], "structure": {"cell": {"a": 3.009, "c": 17.495}, "sites": [["Mg", "1a", 0, 0, 0], ["Mg", "2g", 0, 0, 0.1959], ["Mg", "2g", 0, 0, 0.3912], ["Pt", "2h", 0.5, 0.5, 0.0982], ["Pt", "2h", 0.5, 0.5, 0.2951], ["Au", "1d", 0.5, 0.5, 0.5]], "relaxed_in": "r²SCAN", "starting_structure": "a calculated one from the Alexandria database", "slab": {"atoms": 20, "thickness_A": 17.5, "surface_cell": {"a": 3.01, "b": 6.02, "gamma": 90.0}}}, "values": {"surface_energy_J_per_m2": 1.17, "work_function_eV": 4.37, "tensile_surface_stress_averaged_over_directions_N_per_m": 1.5, "outer_atoms_move_out_from_slab_middle_A": {"Au": -0.13}}, "ground_state": {"method": "r²SCAN", "program": "dft", "energy_above_hull_meV_per_atom": 5, "magnetic_order": "none"}, "notes_on_the_results": {"notes": ["Another cut of this face gives 1.18 J/m², as the mean of its two sides."]}, "run_times": {"this_property": ["The learned potential PET-OMat, first guess at the structure, which DFT may not use (10 atoms): 8 s on 4 vCPUs (AMD EPYC).", "The learned potential PET-OMat, screening and relaxations of candidate slabs, 3 runs (at most 112 atoms): from 35 s (1 face) to 2.0 min (15 faces) on 16 vCPUs (Intel Xeon), summing to 3.4 min.", "r²SCAN relaxation in a fixed cell, 5 runs (cell with vacuum): from 9 s (10 atoms, 144 k-points, 4 steps) to 2.8 min (40 atoms, 36 k-points, 4 steps) on 16 vCPUs (Intel Xeon), summing to 6.9 min.", "r²SCAN single point (10 atoms, 324 k-points, cell with vacuum): 22 s on 4 vCPUs (Intel Xeon).", "r²SCAN single point, 8 runs: from 10 s (10 atoms, 1,296 k-points) to 3.0 min (40 atoms, 72 k-points, cell with vacuum) on 16 vCPUs (Intel Xeon), summing to 8.1 min.", "Together these used 4.9 vCPU-hours.", "These runs were for 5 cuts of its faces together."]}}